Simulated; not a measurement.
{"formula": "Cu2CdGeTe3S", "space_group": "Cm", "property": "point defect", "of": {"defect": "In on Cd's site"}, "method": {"name": "DD-RSH-CAM supercell at one k-point, with the atoms held where r²SCAN+rVV10 left them after a search in PBEsol, and corrected for its size", "program": "VASP 6.6.1, with our DFT code for the band gap and the permittivities, and pydefect 0.10.1 for the correction", "known_error": "Seventeen donors' levels were 0.19 eV from measured ones on average, but the six deeper than 0.1 eV were 0.4 off and the worst 1.7."}, "notes": ["Those differ slightly, which adds to the error of any difference between the runs, and can by itself fail a check.", "Charges from +1 to −1 were calculated, in a supercell of 48 atoms whose images lie 11.0 Å apart. There, at one mean-value k-point, away from Γ, VASP relaxed eleven defect structures with PBEsol, and then, with r²SCAN+rVV10, the best at each charge that the defect held. A relaxation stops, often at its first step in the second functional, once it is predicted to gain under 4 meV more in the first or 8 meV in the second, and that gain is counted. One that runs out of steps may have up to 50 meV left. The size correction (after Kumagai and Oba) uses a static permittivity of 12.4 to 13.9 by axis, from our DFT code's perturbation theory with r²SCAN. That functional gives this crystal a direct gap of only 0.28 eV, so the permittivity is a rough one, from a coarse k-mesh that avoids the points of high symmetry.", "Only the nearest neighbours are listed, so longer bonds may be left out.", "A shallow level's depth isn't the hybrid's own, since the model takes its mass and permittivity from the study in r²SCAN.", "The remaining notes are on the crystal's structure and ground state.", "The ground state's two gaps alone don't show whether spin–orbit coupling has inverted the bands.", "r²SCAN+rVV10 puts Cu's and Ag's filled d levels too high, so such a compound's gap is typically 0.6 to 1.1 eV too narrow, and can close."], "caution": "Some of these results are doubtful; see the notes after them.", "values": {"host_band_gap_eV": 0.9, "stable_charges": [1, 0], "transition_levels": [{"charges": "+1/0", "above_valence_band_eV": 0.88, "below_conduction_band_eV": 0.02, "kind": "shallow donor"}]}, "structure": {"cell": {"a": 8.445, "b": 8.477, "c": 7.086, "beta": 125.56}, "sites": [["Cu", "4b", 0, 0.2242, 0], ["Cd", "2a", 0.4713, 0, 0.4572], ["Ge", "2a", 0.0076, 0, 0.4664], ["Te", "2a", 0.6253, 0, 0.1921], ["Te", "4b", 0.1309, 0.2377, 0.7524], ["S", "2a", 0.0962, 0, 0.2144]], "relaxed_in": "r²SCAN+rVV10", "starting_structure": "a calculated one from the Open Quantum Materials Database"}, "ground_state": {"method": "r²SCAN+rVV10", "program": "our DFT code", "energy_above_hull_meV_per_atom": 34, "magnetic_order": "none"}, "notes_on_the_results": {"notes": ["VASP then ran DD-RSH-CAM on two of the defect's structures and on the perfect cell, with the atoms held. Those are the states that were stable in r²SCAN or might become so, and the hybrid hasn't tested any other charge. The valence-band top is the perfect cell's highest level, moved by r²SCAN's step from its k-point to the true top, and the gap of 0.9 eV is DD-RSH-CAM's by our DFT code. These values leave out spin–orbit coupling, which narrows the ground state's gap by 0.08 eV. DD-RSH-CAM's share of exact exchange falls from 100% at short range to 8% at long range, which is the inverse of the crystal's electronic permittivity, and is half way between at 0.4 Å. In our tests DD-RSH-CAM gives Cu₂O its measured gap, but makes those of CuCl, CuBr and CuI 0.5 to 0.8 eV too wide.", "As the Fermi level rises through the gap, the defect's charge goes from +1 to 0. (+1/0) is shallow: no deeper state of its electron was found, and a hydrogen-like model with a calculated band mass of 0.23 free-electron masses binds it by roughly 0.018 eV. No negative state was found to be stable in the gap.", "Counting from the valence-band top, the study from r²SCAN+rVV10's energies, in HSE06's gap of 0.8 eV, has (+1/0) shallow, about 0.018 eV from the conduction-band bottom by a hydrogen-like model.", "At a charge of +1, it has 1 S at 2.56 Å and 3 Te at 2.78 to 2.82 Å, where Cd had 1 S at 2.58 Å and 3 Te at 2.80 to 2.84 Å.", "In DD-RSH-CAM some of the charge is in a band at a charge of 0, so that state is left out.", "These further numbers aren't settled. A state at a charge of 0 isn't counted, since some of the charge is in a band. If it is counted, then by DD-RSH-CAM's own states, at +1 and 0, (+1/0) lies 0.48 eV inside the conduction band. The energy of so spread an electron depends on the cell. At its one k-point, the perfect crystal's lowest empty level lies 0.66 eV above the conduction-band bottom, and the electron gains up to 0.14 eV by exchange with itself."]}, "run_times": {"this_property": ["Our DFT code, r²SCAN DFPT permittivity and Born charges with their ground state (8 atoms, 200 k-points, further k-points of its own for the field's response): 2.9 min on 16 vCPUs (AMD EPYC).", "Our DFT code, RPA@r²SCAN dielectric matrix at one q-point with its ground state (8 atoms, 4 k-points, 861 empty bands, 150 eV screening cutoff): 17 s on 16 vCPUs (AMD EPYC).", "Our DFT code, DD-RSH-CAM single point, 2 runs (8 atoms, 75 k-points): 70 s to 2.0 min each on 16 vCPUs.", "Our DFT code, DD-RSH-CAM's screened stand-in single point with band energies (8 atoms, 75 k-points, bands at 3 k-points): 2.1 min on 16 vCPUs (AMD EPYC).", "Our DFT code, r²SCAN single point, 2 runs (8 atoms): 8 s (48 k-points) and 20 s (200 k-points) on 4 vCPUs (AMD EPYC).", "Our DFT code, r²SCAN single point with band energies (8 atoms, 120 k-points, bands at 172 k-points): 15 s on 16 vCPUs (AMD EPYC).", "Our DFT code, r²SCAN single point with band energies, 2 runs (8 atoms): 13 s (120 k-points, bands at 10 k-points) and 16 s (100 k-points, bands at 4 k-points) on 4 vCPUs.", "Our DFT code, HSE06 single point with band energies, 2 runs (8 atoms, 75 k-points): 62 s (bands at 3 k-points) and 2.4 min (bands at 5 k-points) on 16 vCPUs.", "Our DFT code, HSE06 single point (8 atoms, 75 k-points): 70 s on 16 vCPUs (AMD EPYC).", "Our DFT code, r²SCAN DFPT permittivity and Born charges with their ground state (8 atoms, 45 k-points): 10 min on 4 vCPUs (Intel Xeon 6975P-C).", "Our DFT code, r²SCAN DFPT Γ-point phonons with their ground state (8 atoms, 45 k-points): 47 min on 4 vCPUs (Intel Xeon 6975P-C).", "pydefect, finite-size charge corrections, 11 runs: 2 to 3 s each on 4 vCPUs, summing to 29 s.", "Its runs, timed or not, include those on the perfect crystal, and the semilocal search for the defect's structures."]}}